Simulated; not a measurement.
{"formula": "BaSi4O9", "space_group": "P-6c2", "property": "point defect", "of": {"defect": "K on Ba's site"}, "method": {"name": "HSE06 supercell at one k-point, with the atoms relaxed from where r²SCAN left them after a search in PBEsol, and corrected for its size, with r²SCAN's changes of energy in a larger supercell of 224 atoms", "program": "VASP 6.6.1, with our DFT code for the band gap and the permittivities, and pydefect 0.10.1 for the correction", "known_error": "Only two deep acceptors' levels were checked, which were 0.06 and 0.13 eV deeper than measured; it binds localised holes less deeply than our study in r²SCAN, by up to 2 eV in the widest gaps; those tests had no larger supercell and no relaxation in the hybrid."}, "notes": ["Charges from +1 to −1 were calculated, in a supercell of 84 atoms whose images lie 11.3 Å apart. There, at one mean-value k-point, away from Γ, VASP relaxed eleven defect structures with PBEsol, and then, with r²SCAN, the best at each charge that the defect held. A relaxation stops, often at its first step in the second functional, once it is predicted to gain under 4 meV more in the first or 8 meV in the second, and that gain is counted. One that runs out of steps may have up to 50 meV left. The size correction (after Kumagai and Oba) uses a static permittivity of 7.6 to 8.3 by axis.", "This K has no valence electron left to give once the defect's charge is −1, so at +1 the further holes are on the host's atoms, some of which may have formed a new bond. Only the nearest neighbours are listed, so longer bonds may be left out.", "The remaining notes are on the crystal's structure and ground state.", "The gap in r²SCAN is typically 20 to 30% too narrow, by our tests."], "caution": "Some of these results are doubtful; see the notes after them.", "structure": {"cell": {"a": 6.511, "c": 9.376}, "sites": [["Ba", "2a", 0, 0, 0], ["Si", "2c", "1/3", "2/3", 0], ["Si", "6k", 0.4544, 0.0328, 0.25], ["O", "6k", 0.4024, 0.2567, 0.25], ["O", "12l", 0.1102, 0.4395, 0.107]], "relaxed_in": "r²SCAN", "starting_structure": "a calculated one from the Materials Project"}, "values": {"host_band_gap_eV": 6.19, "stable_charges": null, "transition_levels": [{"charges": "+1/0", "above_valence_band_eV": null, "below_conduction_band_eV": null}, {"charges": "0/-1", "above_valence_band_eV": null, "below_conduction_band_eV": null}]}, "ground_state": {"method": "r²SCAN", "program": "our DFT code", "energy_above_hull_meV_per_atom": 9, "magnetic_order": "none"}, "notes_on_the_results": {"notes": ["VASP then relaxed the perfect cell and three of the defect's structures in HSE06, on the same lattice. The perfect cell's atoms moved by up to 0.01 Å, which gained 0.01 eV, and the defect's structures were given the same moves beforehand. The valence-band top is the perfect cell's highest level, moved by r²SCAN's step from its k-point to the true top, and the gap of 6.2 eV is HSE06's by our DFT code.", "With r²SCAN, VASP also relaxed the states that are stable or nearly so in a larger supercell, of 224 atoms whose images lie 14.7 Å apart, and corrected them likewise. That changed their energies by +0.01 eV at 0 and 0.00 eV at −1. HSE06 wasn't run in that cell, and its energies at those charges are given the same changes.", "As the Fermi level rises through the gap, the defect's charge seems to go from +1 to 0, then −1. (+1/0) isn't settled: at a charge of 0, the study in r²SCAN, with self-interaction taken out, traps its hole, and the hybrid binds it less than that study does, and by under 0.6 eV if at all, starting from a structure from that study. The charge of +1 may not be stable at all, since the state at a charge of 0 may lie lower. (0/−1) isn't settled: at a charge of 0, the study in r²SCAN, with self-interaction taken out, traps its hole, and the hybrid binds it less than that study does, and by under 0.6 eV if at all, starting from a structure from that study. Whatever that state's energy, the charges +1 and −1 cross 0.22 eV above the valence-band top and 5.96 eV below the conduction-band bottom, so the acceptor level is at least that deep.", "Counting from the valence-band top, the study from r²SCAN's energies, in the same gap, has (0/−1) at 1.28 eV. That study's energy at a charge of 0 isn't plain r²SCAN's, whose self-interaction tends to spread a carrier. The trapped hole's energy is taken from its orbital, as calculated in the same structure without that carrier.", "At a charge of −1, it has 12 O at 2.80 to 3.34 Å, where Ba had 12 O at 2.77 to 3.29 Å. At a charge of +1, it has 12 O at 2.72 to 3.46 Å, where Ba had 12 O at 2.77 to 3.29 Å, and one O atom has moved 1.2 Å off its site.", "The defect's own relaxation in HSE06 gained 0.06 eV at +1 and 0.00 eV at −1. With self-interaction taken out, the study in r²SCAN traps a hole 1.28 eV from the valence-band top, at a charge of 0. Methods can differ by half an eV or more on such a carrier, even on one structure.", "These further numbers aren't settled. A state at a charge of 0 isn't counted, since a carrier is bound less than in r²SCAN with its self-interaction taken out. If it is counted, then by HSE06's own states, at +1, 0 and −1, (+1/0) lies 0.05 eV above the valence-band top, and (0/−1) lies 0.40 eV above the valence-band top.", "No starting structure put a second hole into the first one's distortion, so a state with two may lie lower than any here, which would deepen its level or add one.", "HSE06 often makes so wide a gap too narrow, by a few tenths of an eV or, in the widest, by over 2 eV, so levels may lie further from one edge or both than is given, and one just inside the true gap may be missed."]}, "run_times": {"this_property": ["Our DFT code, r²SCAN single point (28 atoms, 48 k-points): 16 s on 4 vCPUs (Intel Xeon 6975P-C).", "Our DFT code, HSE06 single point with band energies (28 atoms, 18 k-points, bands at 2 k-points): 70 s on 16 vCPUs (AMD EPYC).", "Our DFT code, r²SCAN single point with band energies (28 atoms, 75 k-points, bands at 4 k-points): 17 s on 4 vCPUs (AMD EPYC).", "Our DFT code, r²SCAN DFPT Γ-point phonons, permittivity and Born charges with their ground state (28 atoms, 48 k-points, further k-points of its own for the field's response): 5 s on one H100 GPU.", "pydefect, finite-size charge corrections, 19 runs: 2 to 4 s each on 4 vCPUs, summing to 43 s.", "Its runs, timed or not, include those on the perfect crystal, and the semilocal search for the defect's structures."]}}